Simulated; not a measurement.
{"formula": "Ga3AlAs4", "space_group": "P-43m", "property": "a dopant's or impurity's charge states, levels and formation energy", "of": {"defect": "Gd on Ga's site"}, "series": ["Guests on Ga's site in Ga3AlAs4 (P-43m)", "Gd on Ga's site in different crystals"], "results": {"r²SCAN": {"method": {"name": "r²SCAN supercell at one k-point, searched from several starting structures in PBEsol, corrected for its size, and set against HSE06's band edges, with the energies of the states that are stable or nearly so from a larger supercell of 96 atoms at four k-points, with the 4f electrons of Gd held in the core, as many as Gd³⁺ has", "program": "VASP 6.6.1 for the supercells and the alignment of the band edges, and our DFT code for the host's permittivities, gap in HSE06 and competing phases, with our own scripts for the search, the relaxations and the size correction", "known_error": "As it's run here, against 16 measured levels of s and p elements on a site (12 in Si or Ge), this method was 0.09 eV off on average, or 7% of the gap (34% at worst), where guessing mid-gap is 31% off. That passed our mark. It gave no value for 2 more. The tests of the method as it's run here weren't blind: the calculation, and our rules for which values count, were refined after results on those cases had been seen, though nothing was fitted to them. Any level at which the 4f shell of Gd gains or loses an electron is missing, and so is any charge that needs one. Formation energies were checked only for 8 interstitial 3d metals in Si, and were 0.43 eV (16%) from measured ones on average, and mostly too low.", "formation_energies": "They are VASP's, all raised by 0.03 eV, which is our DFT code's difference from it on single points at a charge of 0, each with its own elements. That is because VASP's PAW files here are lighter."}, "values": {"host_band_gap_in_HSE06_eV": 1.67, "stable_charges": [0], "transition_levels": [], "formation_energy_with_fermi_level_at_valence_band_top_eV": {"+1": 2.85, "0": 2.34, "-1": 4.67}, "formation_energy_with_fermi_level_in_mid_gap_eV": 2.34, "growth_for_these_energies": {"favours_the_defect": "most", "chemical_potentials_from_elements_at_0_K_eV": {"Gd": -3.61, "Ga": -0.9}, "in_equilibrium_with": ["solid GaAs from the Materials Project", "solid GdAs from the Materials Project"]}}, "bader_charges": {"method": "Bader's partition of r²SCAN's density in our DFT code, on VASP's structures and spins, in units of e. They are usually much smaller than formal charges.", "by_the_cell's_charge": {"0": {"guest": 1.67, "atom_that_it_replaces": 0.77, "nearest_neighbours": [{"element": "As", "count": 4, "mean_charge": -1.35, "in_the_perfect_crystal": -1.1}]}}}, "second_code": {"method": "Our DFT code repeated the stable states in r²SCAN as single points on VASP's structures and spins, with its own PAW files and its own energies of the elements. It then searched each for a lower electronic state, with the spin free and the atoms held. The structures, the band edges, any change in a larger supercell and any hydrogen-like estimate are taken from the first calculation, so those aren't checked.", "formation_energy_from_the_elements_in_mid_gap": {"VASP_eV": -0.39, "dft_eV": -0.36, "difference_as_percent": 7.9}, "search_by_charge": {"0": "It found no state more than 0.05 eV lower."}}}, "HSE06": {"method": {"name": "HSE06 supercell at one k-point, with the atoms relaxed from where r²SCAN left them after a search in PBEsol, and corrected for its size, with r²SCAN's changes of energy in a larger supercell of 96 atoms at four k-points, with the 4f electrons of Gd held in the core, as many as Gd³⁺ has", "program": "Our DFT code, after the semilocal runs in VASP 6.6.1, with our own scripts for the search, the relaxations and the size correction", "known_error": "As it's run here, against 18 measured levels of s and p elements on a site (13 in Si or Ge), this method was 0.08 eV off on average, or 9% of the gap (36% at worst), and mostly too high, where guessing mid-gap is 32% off. That passed our mark. The tests of the method as it's run here weren't blind: the calculation, and our rules for which values count, were refined after results on those cases had been seen, though nothing was fitted to them. Any level at which the 4f shell of Gd gains or loses an electron is missing, and so is any charge that needs one."}, "values": {"host_band_gap_eV": 1.67, "stable_charges": [0], "transition_levels": []}}, "DD-RSH-CAM": {"method": {"name": "DD-RSH-CAM supercell at one k-point, with the atoms relaxed from where r²SCAN left them after a search in PBEsol, and corrected for its size, with r²SCAN's changes of energy in a larger supercell of 96 atoms at four k-points, with the 4f electrons of Gd held in the core, as many as Gd³⁺ has", "program": "Our DFT code, after the semilocal runs in VASP 6.6.1, with our own scripts for the search, the relaxations and the size correction", "known_error": "As it's run here, against 16 measured levels of s and p elements on a site (13 in Si or Ge), this method was 0.10 eV off on average, or 10% of the gap (42% at worst), and mostly too high, where guessing mid-gap is 31% off. That passed our mark. It gave no value for 2 more. The tests of the method as it's run here weren't blind: the calculation, and our rules for which values count, were refined after results on those cases had been seen, though nothing was fitted to them. Any level at which the 4f shell of Gd gains or loses an electron is missing, and so is any charge that needs one."}, "values": {"host_band_gap_eV": 1.89, "stable_charges": [0], "transition_levels": []}}}, "agreement": "The functionals r²SCAN, HSE06 and DD-RSH-CAM agree that this defect stays neutral, with no donor or acceptor level. These results aren't independent: the hybrids start from r²SCAN's structures and spins, or from each other's, and try no other charge, and r²SCAN takes HSE06's band edges.", "formation_energy_from_the_elements_in_mid_gap": {"about": "The guest comes from its element at 0 K, and any atom that it replaces returns to its own, so no compound limits their chemical potentials. The Fermi level is in the middle of HSE06's gap, and each method has its own lowest charge there. The elements have r²SCAN's structures and magnetic orders in each method, but for weak moments and moves worth under 0.05 eV, and any change that r²SCAN found in a larger supercell is added in each. Unless it's noted otherwise, the r²SCAN and rev-vdW-DF2 values are VASP's, shifted by our DFT code's difference from it on single points in r²SCAN. The HSE06 value comes from the same code and supercells as its levels, with no dispersion forces. The rev-vdW-DF2 value comes from single points in VASP on r²SCAN's structures and spins, at each charge within 0.5 eV of the lowest in r²SCAN. HSE06's and rev-vdW-DF2's formation energies haven't been checked against measurements. The 4f electrons of Gd are held in the core, in the metal too, which may move all these values alike by some tenths of an eV.", "r²SCAN": {"program": "VASP, shifted towards our DFT code", "charge": 0, "energy_eV": -0.36}, "HSE06": {"program": "our DFT code", "charge": 0, "energy_eV": -0.25, "by_charge_with_fermi_level_at_valence_band_top_eV": {"0": -0.25}}, "rev-vdW-DF2": {"program": "VASP, shifted towards our DFT code", "charge": 0, "energy_eV": 0.04}, "agreement": {"on_the_sign": "too near zero to tell", "spread_eV": 0.4, "spread_as_percent_of_the_mean_size": 185}}, "explaining_quantities": {"about": "These are for the first supercell, and the charges that came out stable, except those whose energy is only an estimate. Each functional relaxes from the last one's structure, and stops once it's predicted to gain under 8 meV more (16 in r²SCAN, after its first step), so distances may be a few hundredths of an Å off its own minimum, or still the last one's. One k-point can split bonds that should be equal, by as much as 6% for a soft centre in a narrow gap, and so a splitting of that size doesn't show a real distortion. A guest's move off its site may be false too. Orbitals are Kohn–Sham ones at the supercell's one k-point, which misses the band edges, and count from that functional's own valence-band top with no correction for the cell's charge, so they aren't transition levels. The nearest atoms needn't all be bonded.", "host_band_edges_on_r²SCAN's_structure_with_the_mean_potentials_aligned": {"r²SCAN": {"valence_band_top_eV": 0.0, "conduction_band_bottom_eV": 1.28}, "HSE06": {"valence_band_top_eV": -0.18, "conduction_band_bottom_eV": 1.49}}, "host_static_permittivity_in_r²SCAN_principal_values": [12.6, 12.6, 12.6], "r²SCAN": {"moments_and_shares": "within VASP's atomic spheres", "nearest_atoms_of_the_replaced_atom_Å": {"As": [2.46, 2.46, 2.46, 2.46]}, "by_charge": {"0": {"no_atom_moved_in_this_functional": true, "nearest_atoms_Å": {"As": [2.72, 2.72, 2.73, 2.73]}, "guest_off_its_site_Å": 0.07, "largest_move_of_a_host_atom_Å": 0.31, "the_cell's_moment_μB": 0, "highest_filled_orbital": {"eV": -0.5, "percent_on_the_guest": 15}, "lowest_empty_orbital": {"eV": 1.87, "percent_on_the_guest": 18}}}}, "HSE06": {"moments_and_shares": "Hirshfeld's and Voronoi's, in our DFT code", "nearest_atoms_of_the_replaced_atom_Å": {"As": [2.46, 2.46, 2.46, 2.46]}, "by_charge": {"0": {"nearest_atoms_Å": {"As": [2.75, 2.75, 2.76, 2.76]}, "guest_off_its_site_Å": 0.06, "largest_move_of_a_host_atom_Å": 0.33, "the_cell's_moment_μB": 0, "highest_filled_orbital": {"eV": -0.55, "percent_on_the_guest": 6}, "lowest_empty_orbital": {"eV": 2.23, "percent_on_the_guest": 8}}}}, "DD-RSH-CAM": {"moments_and_shares": "Hirshfeld's and Voronoi's, in our DFT code", "nearest_atoms_of_the_replaced_atom_Å": {"As": [2.46, 2.46, 2.46, 2.46]}, "by_charge": {"0": {"nearest_atoms_Å": {"As": [2.75, 2.75, 2.76, 2.76]}, "guest_off_its_site_Å": 0.07, "largest_move_of_a_host_atom_Å": 0.33, "the_cell's_moment_μB": 0, "highest_filled_orbital": {"eV": -0.53, "percent_on_the_guest": 7}, "lowest_empty_orbital": {"eV": 2.27, "percent_on_the_guest": 8}}}}}, "structure": {"host": {"relaxed_in": "r²SCAN", "relaxed_by": "our DFT code", "cell": {"a": 5.671}, "sites": [["Ga", "3c", 0, 0.5, 0.5], ["Al", "1a", 0, 0, 0], ["As", "4e", 0.2498, 0.2498, 0.2498]], "starting_structure": "an ordered model of a disordered alloy, made by putting other elements into a structure from the Materials Project or the Crystallography Open Database and relaxing it with the learned potential PET-OMat"}, "defect_in_r²SCAN": {"supercell_vectors_Å": [[-5.671, -5.671, 5.671], [-5.671, 5.671, 5.671], [-5.671, 0.0, -11.342]], "the_16_nearest_atoms_from_the_guest_by_charge_Å": {"0": [["As", 1.61, 1.54, 1.57], ["As", -1.57, 1.53, -1.62], ["As", -1.54, -1.65, 1.53], ["As", 1.54, -1.63, -1.56], ["Al", 0.03, 2.83, 2.87], ["Ga", -2.88, 2.83, -0.03], ["Ga", -2.88, -0.08, 2.84], ["Ga", 2.91, 2.83, -0.02], ["Al", 0.0, 2.84, -2.91], ["Ga", 2.89, -0.08, -2.88], ["Ga", 2.9, -0.06, 2.87], ["Ga", -2.88, -0.06, -2.92], ["Al", 0.01, -2.95, 2.86], ["Ga", -2.88, -2.97, -0.02], ["Al", 0.01, -2.95, -2.9], ["Ga", 2.89, -2.96, -0.03]]}}}, "notes": {"on all the methods": ["Charges from +2 to −4 were calculated, in a supercell of 48 atoms whose images lie 9.8 Å apart. There, at one mean-value k-point, away from Γ, VASP relaxed 41 defect structures with PBEsol, and then, with r²SCAN, the best at each charge that the defect held. A relaxation stops, often at its first step in the second functional, once it is predicted to gain under 4 meV more in the first or 8 meV in the second (16 after its first step), and that gain is counted. One that runs out of steps may have up to 50 meV left. The size correction (after Kumagai and Oba) uses a static permittivity of 12.6. Of the structures in PBEsol, 4 began from random distortions, at a charge of 0. Where PBEsol left other forms near the best there, the lowest few were relaxed in r²SCAN too. Last, seven in PBEsol began from the best structure of a nearby charge. That stage found no clearly lower state that is counted.", "The 4f electrons of Gd are held in the core, so any band edge, level or trapping that they would bring is left out.", "An electron that might trap itself beside it wasn't sought.", "Only the nearest neighbours are listed, so longer bonds may be left out.", "Every value leaves out spin–orbit coupling, which in r²SCAN narrows the host's gap by 0.10 eV (8%).", "The host was relaxed with its symmetry kept. On a coarser k-mesh that both codes took, VASP's gap with the supercell's PAW files differs from our DFT code's in HSE06 by −0.017 eV (−1.0%), and in DD-RSH-CAM by −0.084 eV (−4.5%). The conduction-band bottom is set by our DFT code's gap, so depths below it from VASP's cells would change by as much against VASP's own.", "DD-RSH-CAM's share of exact exchange comes from the electronic permittivity in r²SCAN, and wasn't made self-consistent. Fitted to the screening in the random-phase approximation on r²SCAN's bands, its inverse range is 1.20 Å⁻¹.", "The search can still miss a lower structure. In 91 settled defects of a random sample, twelve further random starting structures at each charge that they held lowered the least energy at some Fermi level by over 0.1 eV in 11, in r²SCAN's first supercell. The median of those falls was 0.4 eV (17% of the gap), and the largest 1.9 eV. Counting unstable charges too, 27 of 424 states fell by over 0.1 eV. This record's values include no such further random structures.", "To scale any error here, 0.1 eV is 6% of this crystal's gap in HSE06. The tests and other runs of ours that the methods' notes cite mostly used earlier builds of the programs."], "on r²SCAN": ["Aligned by the mean electrostatic potential, HSE06's valence-band top lies 0.18 eV below r²SCAN's, and its conduction-band bottom 0.21 eV above r²SCAN's, whose gap is 1.28 eV with the supercell's settings. Unless it is said below, a deep level stays put while those edges move, so its depth changes by that edge's shift.", "With r²SCAN, VASP also relaxed the states that are stable or nearly so in a larger supercell, of 96 atoms whose images lie 13.9 Å apart, and corrected them likewise. That changed their energies by −0.04 eV at 0. In that cell they and the perfect crystal were last relaxed with four k-points in place of one, which by itself changed their energies by up to 0.07 eV. The results include those changes, while the structures are the first cell's. Any other charge takes the change of the nearest one that was repeated. Counting from the valence-band top, the first cell alone gave no level in the gap.", "The defect is neutral at every Fermi level, with no level in the gap.", "At a charge of 0, it has 4 As at 2.73 Å, where Ga had 4 As at 2.46 Å.", "These energies put the crystal 3 meV per atom above its competing phases of other formulas, which is within the functional's error, so it is taken as level with them, which narrows the chemical potentials' range or fixes them.", "These numbers aren't settled, and are only for information. With the Fermi level at the valence-band top, the formation energy came out at 12.97 eV at a charge of −4.", "With the Fermi level at the valence-band top, the formation energy is 3.47 eV at a charge of +2, 7.52 eV at −2 and 10.10 eV at −3. By these runs those charges are never stable, and in a larger cell the defect may not keep them.", "At a charge of +1 and −1, where it isn't stable, the last carriers may be the band's own, which only so small a cell holds near the defect.", "The chemical potentials rest on energies at 0 K in r²SCAN, by our DFT code, of the elements, the host and any competing phases, each relaxed within its symmetry and searched for lower magnetic states in small cells. Those phases were picked from lists of known and predicted crystals by earlier calculations and learned potentials' estimates, so one may have been missed. Unmeasured cells that seem to be only the host with a little of the guest weren't counted.", "The formation energy depends only on the difference between the two chemical potentials, and other pairs may give the same.", "In our DFT code's runs too the 4f electrons of Gd were held in the core, which can put a potential that is counted from the metal some tenths of an eV off."], "on HSE06": ["Our DFT code then relaxed the perfect cell and seven of the defect's structures in HSE06, on the same lattice. The perfect cell's atoms hardly moved. The valence-band top and the gap of 1.67 eV are HSE06's by our DFT code for the crystal's own cell, whose atoms were relaxed likewise, but on a k-mesh and with its symmetry kept. That hardly changed the gap.", "At each structure's end our DFT code searched for a lower electronic state, with the net spin free. The atoms were held in that search, so it can miss a state that is lower only once they have moved. For the states that count it found none more than 0.03 eV lower.", "With r²SCAN, VASP also relaxed the states that are stable or nearly so in a larger supercell, of 96 atoms whose images lie 13.9 Å apart, and corrected them likewise. That changed their energies by −0.04 eV at 0. In that cell they and the perfect crystal were last relaxed with four k-points in place of one, which by itself changed their energies by up to 0.07 eV. HSE06 wasn't run in that cell, and its energies at those charges are given the same changes. Any other charge takes the change of the nearest one that was repeated.", "The defect is neutral at every Fermi level, with no level found in the gap. No positive state was found to be stable in the gap (though the crossing (+1/0) lies only 0.42 eV inside the valence band). No negative state was found to be stable in the gap.", "Counting from the valence-band top, the study from r²SCAN's energies, in the same gap, has no level in the gap.", "At a charge of 0, it has 4 As at 2.75 Å, where Ga had 4 As at 2.46 Å.", "The defect's own relaxation in HSE06 gained 0.01 eV at +2, 0.00 eV at +1, 0.00 eV at 0, 0.01 eV at −1, 0.01 eV at −2, 0.01 eV at −3 and 0.01 eV at −4."], "on DD-RSH-CAM": ["Our DFT code then relaxed the perfect cell and seven of the defect's structures in DD-RSH-CAM, on the same lattice. The perfect cell's atoms moved by up to 0.01 Å, which gained 0.01 eV, and the defect's structures were given the same moves beforehand. The valence-band top and the gap of 1.89 eV are DD-RSH-CAM's by our DFT code for the crystal's own cell, whose atoms were relaxed likewise, but on a k-mesh and with its symmetry kept. That widened the gap by 0.01 eV. DD-RSH-CAM's share of exact exchange falls from 100% at short range to 9% at long range, which is the inverse of the crystal's electronic permittivity, and is half way between at 0.4 Å.", "At each structure's end our DFT code searched for a lower electronic state, with the net spin free. The atoms were held in that search, so it can miss a state that is lower only once they have moved. At a charge of −2 the state that counts is that search's, with no net spin, and lies 0.11 eV below the state with two unpaired electrons from which the search began, which is part of its gain on relaxing.", "With r²SCAN, VASP also relaxed the states that are stable or nearly so in a larger supercell, of 96 atoms whose images lie 13.9 Å apart, and corrected them likewise. That changed their energies by −0.04 eV at 0. In that cell they and the perfect crystal were last relaxed with four k-points in place of one, which by itself changed their energies by up to 0.07 eV. DD-RSH-CAM wasn't run in that cell, and its energies at those charges are given the same changes. Any other charge takes the change of the nearest one that was repeated.", "The defect is neutral at every Fermi level, with no level found in the gap. No positive state was found to be stable in the gap (though the crossing (+1/0) lies only 0.32 eV inside the valence band). No negative state was found to be stable in the gap (though the crossing (0/−1) lies only 0.28 eV inside the conduction band).", "Counting from the valence-band top, the study from r²SCAN's energies, in HSE06's gap of 1.7 eV, has no level in the gap.", "At a charge of 0, it has 4 As at 2.75 Å, where Ga had 4 As at 2.46 Å.", "At a charge of +2 it can rearrange, but the best such structure that was found misses being stable by 0.76 eV where it comes nearest: it has 4 As at 2.75 to 2.82 Å, where Ga had 4 As at 2.46 Å, and lies 0.7 Å off the site.", "The defect's own relaxation in DD-RSH-CAM gained 0.02 eV at +2, 0.01 eV at +1, 0.00 eV at 0, 0.01 eV at −1, 0.13 eV at −2, 0.03 eV at −3 and 0.03 eV at −4."]}, "run_times": ["HSE06 single point, with a search for lower states, in our DFT code (48 atoms): 230 s on 8 vCPUs (Intel Xeon).", "HSE06 relaxation, with a search for lower states, in our DFT code, 8 runs (48 atoms): 275 to 2,567 s each on 8 vCPUs (AMD EPYC, Intel Xeon).", "HSE06 band edges of the host in our DFT code, 2 runs (8 atoms): 16 s each on 16 vCPUs (AMD EPYC, Intel Xeon).", "HSE06 relaxation of the host's own cell in our DFT code (8 atoms): 14 s on 8 vCPUs (AMD EPYC).", "DD-RSH-CAM single point, with a search for lower states, in our DFT code (48 atoms): 284 s on 8 vCPUs (AMD EPYC).", "DD-RSH-CAM relaxation, with a search for lower states, in our DFT code, 8 runs (48 atoms): 234 to 1,918 s each on 8 vCPUs (AMD EPYC, Intel Xeon).", "DD-RSH-CAM band edges of the host in our DFT code, 2 runs (8 atoms): 26 to 37 s each on 16 vCPUs (Intel Xeon).", "DD-RSH-CAM relaxation of the host's own cell in our DFT code (8 atoms): 29 s on 8 vCPUs (Intel Xeon).", "HSE06 single point of a reference in our DFT code, 2 runs (2 to 4 atoms): 19 to 39 s each on 8 vCPUs (AMD EPYC).", "r²SCAN single point, with a search for lower states, in our DFT code, 2 runs (48 atoms): 34 to 50 s each on 8 vCPUs (AMD EPYC).", "r²SCAN single point of a reference in our DFT code, 2 runs (2 to 4 atoms): 4 s each on 8 vCPUs (AMD EPYC)."]}